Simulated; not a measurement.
{"stack_from_the_bottom_up": "W(001) | about 7.5 C atoms per nm² | W(001)", "subject": "The electrical resistance and the adhesion of a join that holds foreign atoms, such as an etch, a precursor or the air leaves, as at the floor of a via in a chip's wiring.", "series": ["Conductors on both sides of about 7.5 C atoms per nm² (what changes is the conductor)", "About 7.5 foreign atoms per nm² between two crystals of W(001) (what changes is their element)"], "method": {"structure": "Plane-wave PAW r²SCAN in our DFT code, at 0 K, with a smooth cutoff centred on 450 eV and no spin–orbit coupling. The slab has 89 atoms and 60 Å², with vacuum beyond it and a dipole correction. Its crystals share one plane lattice, at which each bulk was relaxed along the normal. Each lead's outer planes keep that bulk's spacing, and the upper ones move as one block. The rest was relaxed with 12 k-points in the plane and 0.2 eV of Gaussian smearing, without spin.", "search": "The learned potentials PET-MAD-XS and PET-MAD proposed forms, in 720 relaxations and short anneals. Those varied each crystal's translation and twin, the foreign atoms' places, and the number of each lead's atoms at its face (by whole formula units), which come from or go to its bulk. 4 of 4 independent searches ended within 0.01 J/m² of PET-MAD's lowest. r²SCAN relaxed 13 forms, and the lowest that kept both leads' crystals whole is given. The faces, their orientation and the repeat were chosen, and the foreign atoms were kept at the join and from forming a gas's molecules, so their loss wasn't tried.", "resistance": "Landauer transmission at zero bias between two semi-infinite perfect crystals, from plane-wave PAW DFT in our DFT code, in r²SCAN, PBEsol, LAK (the meta-GGA of Lebeda, Aschebrock and Kümmel) and PBEsol+SOC (with spin–orbit coupling), all on one structure. The junction's potential comes from a slab of 161 atoms, with about 15 Å or more of each crystal, k-points that span 38 Å or more, a Gaussian smearing of 0.1 eV and no search for lower electronic states. Each crystal's potential comes from a bulk run of its own. The plane waves fade out smoothly around 390 eV in r²SCAN, 390 eV in PBEsol, 570 eV in LAK and 390 eV in PBEsol+SOC. The conductance per area, G, is averaged over the electrons' energies at 300 K, with the atoms at rest, and is summed over 86 inequivalent k-points in r²SCAN, on a fixed mesh of 14×12. With G₁ and G₂ the perfect crystals' ballistic conductances, the specific resistance is 1/G − (1/G₁ + 1/G₂)/2, a formula that takes the arriving electrons' directions to be randomised. 1 fΩ m² is 10⁻¹⁵ Ω m².", "adhesion": "The work of separation is the least that was found for a cut at the join, with the foreign atoms free to take any place on either face, so a fast crack may need more. The leads' atoms only relax after each such move, though that can rebuild a face. None comes from or goes to the bulk on parting, so the faces keep any vacancies of the join. The potentials relaxed 689 partings, and r²SCAN their best 6. Those came from two independent searches, whose works agreed within 0.01 J/m². They tried other places for the foreign atoms only in cuts that ran among them or within about a plane of the nearest, though then from any depth, and only relaxed the other cuts. Each half keeps the stack's plane lattice, and was shaken and relaxed by r²SCAN, with no other search for reconstructions. The energies are single points with 30 k-points and 0.15 eV of smearing, extrapolated to none, each with a search for lower electronic states, which tries other magnetic orders in r²SCAN only. PBEsol and RPBE use r²SCAN's structures, scaled evenly to their own mean volume of the two leads."}, "checks_and_errors": {"resistance": "This method missed its lab check. On sharp joins of 27 pairs of elemental metals, the main method differed from the resistances measured in cold, mostly sputtered multilayers by a factor of 1.8 on average, with 16 too high, and several off by over threefold. A magnet counted by a quarter of the sum of its two spins' resistances. Without the 4 pairs that mix most in those samples the mean factor was 1.6. Where two pairs' measurements differ by over 75%, it ordered them rightly 83% of the time. Through a layer of h-BN it was many orders of magnitude under the one measurement, whose transferred sheet may not have been in clean contact. We found no usable measurement for a conducting liner, a residue or a compound's join. As a second code, SIESTA with TBtrans repeated 88 of our smaller junctions in PBEsol, on the same structures and by the same formula. Of those, 53 had a liner or residue, and 81 were drawn at random. It gave no result on 2 more. It hadn't finished 2 more. Our DFT code's whole resistance differed from SIESTA's by a median 1.9%, and by at most 17%.", "adhesion": "Works of adhesion missed our lab check, on 12 similar pairs, nearly all with Cu. Clean cells at 0 K differed from the measurements, most of which were made hot, by 99% of their size on average (10 too high).", "our_tests_of_these_stacks": "In 12 stacks, longer leads with refined k-points moved the resistance by under 4%, but by 9% through graphene. In eight, denser k-points moved the work by under 1%. The structure is far less sure. Nearly tied forms have differed twofold in resistance. In ten such joins a repeat of 1.6 to 2 times the area, with nearly the same amount, changed the resistance by a median 11% and by up to 33%. It changed the work by a median 11% and by up to 43%, except that the weakest join's doubled. Those changes include any misses of the searches. In 12 drawn at random, a search of twice the effort from another seed ended over 0.01 J/m² lower twice and higher twice, by up to 0.09 J/m² (about 4% of a typical work). ", "limits": "A join with foreign atoms is in the lowest form that was found with the conductors' faces free to rearrange, and not as a process would leave it. Leads of one conductor are aligned or twinned, so their clean join has no ordinary grain boundary and little or no resistance, whereas two conductors' has its own. The repeat is too small for wide islands. Semilocal functionals can make an oxide or a halide conduct too well."}, "layers_in_r²SCAN": {"lower W": {"crystal": "bcc", "surface_cells": 6, "principal_strains_in_the_plane_percent": [0.0, 0.0], "strain_along_the_normal_percent": 0.0}, "C": {"atoms": {"C": 5}, "atoms_per_nm2": 8.3, "range_of_their_heights_A": 1.74}, "upper W": {"crystal": "bcc", "surface_cells": 6, "principal_strains_in_the_plane_percent": [0.0, 0.0], "strain_along_the_normal_percent": 0.0, "least_angle_between_its_closest_rows_and_those_of_the_crystal_below_deg": 0}, "the_conductor's_atoms_at_the_join_beyond_two_perfect_faces": 0}, "resistance": {"by_method": {"r²SCAN": {"specific_resistance_fOhm_m2": 1.41, "conductance_per_fOhm_m2": 0.3938, "perfect_crystal's_ballistic_conductance_per_fOhm_m2": 0.885, "percent_of_channels_reflected": 55.5, "change_in_the_resistance_on_every_other_k_point_percent": -2.4}, "PBEsol": {"specific_resistance_fOhm_m2": 1.32, "conductance_per_fOhm_m2": 0.4229, "perfect_crystal's_ballistic_conductance_per_fOhm_m2": 0.958, "percent_of_channels_reflected": 55.9, "change_in_the_resistance_on_every_other_k_point_percent": -3.0}, "LAK": {"specific_resistance_fOhm_m2": 1.45, "conductance_per_fOhm_m2": 0.3648, "perfect_crystal's_ballistic_conductance_per_fOhm_m2": 0.775, "percent_of_channels_reflected": 53.0, "change_in_the_resistance_on_every_other_k_point_percent": -1.8}, "PBEsol+SOC": {"specific_resistance_fOhm_m2": 1.62, "conductance_per_fOhm_m2": 0.3519, "perfect_crystal's_ballistic_conductance_per_fOhm_m2": 0.82, "percent_of_channels_reflected": 57.1, "change_in_the_resistance_on_every_other_k_point_percent": 0.3}}, "range_across_methods_as_percent_of_their_mean": 20.7, "what_it_adds_to_a_via_of_10_by_10_nm_in_r²SCAN_ohm": 14.1}, "adhesion": {"the weakest cut": {"work_of_separation_J_m2": {"r²SCAN": 4.71, "PBEsol": 5.02, "RPBE": 4.07}, "C_atoms_on_each_half": {"lower": 2, "upper": 3}, "outer_layers_of_each_relaxed_half_ending_at_its_face": {"lower": "6 W / 6 W / 6 W / 2 C", "upper": "6 W / 6 W / 6 W + 3 C"}, "work_functions_of_the_parted_faces_in_r²SCAN_eV": {"lower half": 4.15, "upper half": 4.12}}}, "other_low_forms": [{"r²SCAN_energy_over_the_given_form_J_m2": 0.007, "r²SCAN_specific_resistance_fOhm_m2": 1.47}, {"r²SCAN_energy_over_the_given_form_J_m2": 0.02, "r²SCAN_specific_resistance_fOhm_m2": 1.45}], "with_copper_for_comparison": {"Cu(111) | about 7.5 C atoms per nm² | Cu(111)": {"specific_resistance_fOhm_m2": {"r²SCAN": 0.567, "PBEsol": 0.557, "LAK": 0.581}, "work_of_separation_J_m2": {"r²SCAN": 2.4, "PBEsol": 2.69, "RPBE": 1.56}}}, "bonds_and_charges_in_r²SCAN": {"C": {"its_atoms": {"C": {"atoms": 5, "mean_bader_charge_e": -1.69, "mean_hirshfeld_moment_muB": 0.0}}, "their_neighbours": {"C-C": {"shortest_A": 2.82}, "C-W": {"shortest_A": 2.01, "within_2.65_A": {"for_each_atom": 6.0, "mean_A": 2.15}}}, "the_leads'_atoms_within_its_range_of_heights": {"W": {"atoms": 4, "mean_bader_charge_e": 0.28, "mean_hirshfeld_moment_muB": 0.0}}, "the_leads'_atoms_that_it_touches_beyond_that_range": {"W": {"atoms": 13, "mean_bader_charge_e": 0.53, "mean_hirshfeld_moment_muB": 0.0}}}, "the leads' deeper relaxed planes": {"lower W": {"W": {"atoms": 15, "mean_bader_charge_e": 0.01, "mean_hirshfeld_moment_muB": 0.0}}, "upper W": {"W": {"atoms": 16, "mean_bader_charge_e": 0.01, "mean_hirshfeld_moment_muB": 0.0}}}, "net_bader_charge_e_per_nm2": {"C": -14.0}}, "notes": ["From the bottom up, the repeat's layers of atoms around the C are 6 W / 6 W / 6 W + 3 C / 6 W + 2 C / 6 W / 6 W, with 1.6, 1.8, 1.9, 1.7 and 1.6 Å between their mean heights. The plane there that the fewest bonds between the leads' atoms cross has 48% as many as in the lower crystal, counting a bond as fading from 2.83 to 3.16 Å.", "r²SCAN found moments of up to 0.8 μB in the stack, 0.9 μB in the lower half and 0.8 μB in the upper half, counting the slab's far faces. The other methods' single points lost them, so those moments may be an artefact of r²SCAN."], "structure": {"about": "The relaxed slab. Its first 18 atoms and its next 18 are perfect crystal, which the lower and the upper lead continue.", "cell_A": [[7.0861, 0.0, 0.0], [2.8344, 8.5033, 0.0], [0.0, 0.0, 35.0]], "atoms_A": [["W", 3.543, 3.543, 9.669], ["W", 6.377, 4.96, 9.669], ["W", 2.126, 6.377, 9.669], ["W", 4.96, 7.795, 9.669], ["W", 4.96, 0.709, 9.669], ["W", 0.709, 2.126, 9.669], ["W", 1.417, 4.252, 8.084], ["W", 4.252, 5.669, 8.084], ["W", 7.086, 7.086, 8.084], ["W", 0.0, 0.0, 8.084], ["W", 2.834, 1.417, 8.084], ["W", 5.669, 2.834, 8.084], ["W", 6.377, 4.96, 6.5], ["W", 2.126, 6.377, 6.5], ["W", 4.96, 7.795, 6.5], ["W", 4.96, 0.709, 6.5], ["W", 0.709, 2.126, 6.5], ["W", 3.543, 3.543, 6.5], ["W", 2.84, 1.497, 24.566], ["W", 7.091, 0.08, 24.566], ["W", 7.091, 7.166, 24.566], ["W", 4.257, 5.748, 24.566], ["W", 8.509, 4.331, 24.566], ["W", 5.674, 2.914, 24.566], ["W", 7.8, 2.205, 26.151], ["W", 4.966, 0.788, 26.151], ["W", 4.966, 7.874, 26.151], ["W", 9.217, 6.457, 26.151], ["W", 6.383, 5.04, 26.151], ["W", 3.548, 3.623, 26.151], ["W", 5.674, 2.914, 27.735], ["W", 2.84, 1.497, 27.735], ["W", 7.091, 0.08, 27.735], ["W", 7.091, 7.166, 27.735], ["W", 4.257, 5.748, 27.735], ["W", 8.509, 4.331, 27.735], ["W", 4.945, 0.705, 16.235], ["W", 7.745, 2.09, 15.958], ["W", 3.614, 3.447, 15.966], ["W", 6.362, 4.932, 16.236], ["W", 9.217, 6.475, 16.272], ["W", 4.992, 7.832, 16.259], ["W", 2.828, 1.401, 14.236], ["W", 5.685, 2.835, 14.215], ["W", 1.42, 4.279, 14.544], ["W", 4.252, 5.682, 14.554], ["W", 7.086, 7.08, 14.57], ["W", 2.833, 8.487, 14.256], ["W", 0.717, 2.148, 12.773], ["W", 3.529, 3.582, 12.817], ["W", 6.384, 4.992, 12.884], ["W", 2.116, 6.354, 12.887], ["W", 4.974, 7.754, 12.853], ["W", 4.959, 0.681, 12.817], ["W", 5.665, 2.844, 11.216], ["W", 8.5, 4.266, 11.264], ["W", 4.251, 5.67, 11.269], ["W", 7.09, 7.075, 11.262], ["W", 2.84, 8.489, 11.225], ["W", 2.834, 1.416, 11.216], ["W", 7.081, 7.114, 18.0], ["W", 4.226, 5.654, 17.996], ["W", 1.433, 4.287, 17.983], ["W", 5.691, 2.92, 18.309], ["W", 2.794, 1.577, 18.284], ["W", 7.113, 0.154, 18.291], ["W", 4.983, 7.846, 19.707], ["W", 9.218, 6.448, 19.68], ["W", 6.384, 5.06, 19.728], ["W", 3.551, 3.636, 20.013], ["W", 7.787, 2.229, 20.046], ["W", 4.95, 0.766, 19.768], ["W", 7.086, 0.043, 21.405], ["W", 7.096, 7.154, 21.34], ["W", 4.265, 5.777, 21.366], ["W", 8.494, 4.374, 21.4], ["W", 5.668, 2.919, 21.46], ["W", 2.851, 1.461, 21.438], ["W", 4.968, 0.772, 22.975], ["W", 4.968, 7.866, 22.968], ["W", 9.217, 6.461, 22.967], ["W", 6.378, 5.055, 22.975], ["W", 3.545, 3.631, 23.019], ["W", 7.803, 2.2, 23.025], ["C", 3.514, 3.621, 17.985], ["C", 5.675, 2.814, 16.263], ["C", 2.859, 1.392, 16.26], ["C", 7.817, 2.234, 18.003], ["C", 0.014, 0.021, 16.283]]}, "run_times": ["r²SCAN relaxation of a bulk crystal, in our DFT code (1 atoms): 11 s on 16 vCPUs (AMD EPYC).", "r²SCAN relaxation of the bulk crystals on their common plane lattice, in our DFT code (1 atoms): 16 s on 16 vCPUs (Intel Xeon).", "search for the stack's forms with the learned potentials PET-MAD-XS and PET-MAD, 4 runs (89 atoms): 806 to 1,144 s each on 16 vCPUs (AMD EPYC, Intel Xeon).", "r²SCAN relaxation of the stack, in our DFT code, 13 runs (88 to 89 atoms): 138 to 1,024 s each on 16 vCPUs (AMD EPYC, Intel Xeon).", "r²SCAN single point of a strained bulk crystal, in our DFT code (1 atoms): 14 s on 16 vCPUs (AMD EPYC).", "r²SCAN single point, in our DFT code, 5 runs (44 to 89 atoms): 2,485 to 15,451 s each on 16 vCPUs (AMD EPYC, Intel Xeon).", "search for the weakest cut with the learned potentials PET-MAD-XS and PET-MAD, 2 runs (89 atoms): 135 to 219 s each on 16 vCPUs (AMD EPYC).", "r²SCAN relaxation of one of the parted halves, in our DFT code, 12 runs (38 to 51 atoms): 49 to 202 s each on 16 vCPUs (AMD EPYC, Intel Xeon, Intel Xeon 6975P-C).", "PBEsol relaxation of a bulk crystal, in our DFT code (1 atoms): 10 s on 16 vCPUs (AMD EPYC).", "PBEsol single point, in our DFT code, 2 runs (44 to 45 atoms): 139 to 151 s each on 16 vCPUs (AMD EPYC).", "RPBE relaxation of a bulk crystal, in our DFT code (1 atoms): 14 s on 16 vCPUs (AMD EPYC).", "RPBE single point, in our DFT code, 2 runs (44 to 45 atoms): 233 to 363 s each on 16 vCPUs (AMD EPYC, AMD EPYC 9755).", "PBEsol single point, in our DFT code (89 atoms): 32 s on one H100.", "RPBE single point, in our DFT code (89 atoms): 24 s on one H100.", "r²SCAN transmission in our DFT code, 3 runs (161 atoms): 64 to 70 s each on one H100.", "PBEsol transmission in our DFT code (161 atoms): 61 s on one H100.", "LAK transmission in our DFT code (161 atoms): 85 s on one H100.", "PBEsol+SOC transmission in our DFT code (161 atoms): 334 s on one H100."]}